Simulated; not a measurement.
{"formula": "NbFePt4", "space_group": "C2/m", "property": "magnetic moments under pressure", "method": {"name": "r²SCAN, from cells of slightly less and more volume with the shape and atoms relaxed, at 0 K", "program": "dft", "known_error": "In our tests of r²SCAN on three strongly magnetic metals, the net moment's fall with pressure was within 12% of the measured one in two of them, but three times too small in YFe₂, and in 29 crystals whose d ln m/d ln V was 1 or more, another meta-GGA found no magnetic order in half, and typically differed by a factor of two in the rest."}, "notes": ["The values leave out spin–orbit coupling.", "The remaining notes are on the crystal's structure and ground state.", "r²SCAN puts the magnetic metals Cr, Fe and Co too low in energy beside many of their compounds, so one that has been made can seem unstable, most of all where that element is among its competing phases.", "r²SCAN can give a metal moments that are too large, or that the real one lacks, and can choose the wrong order."], "caution": "The crystal's structure or ground state is in some doubt; see the notes after the results.", "values": {"log_moment_slope_with_log_volume": 0.63, "hydrostatic_bulk_modulus_GPa": 243}, "structure": {"cell": {"a": 4.769, "b": 8.467, "c": 4.769, "beta": 109.04}, "sites": [["Nb", "2a", 0, 0, 0], ["Fe", "2d", 0, 0.5, 0.5], ["Pt", "4g", 0, 0.3375, 0], ["Pt", "4h", 0, 0.1627, 0.5]], "relaxed_in": "r²SCAN", "starting_structure": "a calculated one from the Alexandria database"}, "ground_state": {"method": "r²SCAN", "program": "dft", "energy_above_hull_meV_per_atom": 81, "magnetic_order": "ferromagnetic", "kind_of_order_is_decided_in_this_method": false}, "notes_on_the_results": {"notes": ["With 2% less and more volume (steps of 0.02 in ln V), and the shape and atoms relaxed, in the same magnetic order, the pressure changes by +5.11 and −4.62 GPa, which is a bulk modulus of 243 GPa. Each 1% of volume changes a by 0.27%, b by 0.41% and c by 0.28%, and the angles too.", "The integral of the spin density's size, which is 0.70 μB per atom, changes by −1.31% when squeezed and by +1.23% when stretched, so d ln m/d ln V is 0.63. The net moment changes by −0.036 and +0.033 μB per formula unit.", "The remaining notes are on the crystal's structure and ground state.", "The magnetic order is undecided, since the lowest states are too close to rank with confidence."]}, "run_times": {"this_property": ["r²SCAN relaxation in a fixed cell, 9 runs (6 atoms, 972 k-points, spin-polarised): from 23 s (3 steps) to 48 s (2 steps) on 16 vCPUs, summing to 5.4 min."]}}